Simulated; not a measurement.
{"formula": "C19H11Cl2F3N4O", "space_group": "Cc", "property": "electric field gradients and quadrupole couplings", "method": {"name": "r²SCAN+rVV10", "program": "dft", "known_error": "In our tests on 74 crystals, 83 quadrupole couplings of various elements lay typically 10% from the measured ones, and within 25% four times in five, though small ones can be far off."}, "notes": ["The gradients are for atoms at rest. Vzz is the tensor's principal value of largest size. A coupling is the size of eQVzz/h, for the isotope's tabulated quadrupole moment Q (Stone, IAEA, INDC(NDS)-0833, 2021). A site's number counts its element's sites in the structure's order.", "Our tests had no ²H, and no ¹⁴N in a molecule. Where water or a CH₃, NH₃ or NH₄ group turns, a measured coupling is an average, and can be far smaller.", "The remaining notes are on the crystal's structure and ground state.", "In a crystal of molecules, the gap in r²SCAN+rVV10 was typically 35 to 45% narrower than by G₀W₀ in our tests."], "caution": "Some of these results are doubtful; see the notes after them.", "values": {"sites": {"C1": {"Vzz_1e21_V_per_m2": 1.96, "asymmetry": 0.97}, "C2": {"Vzz_1e21_V_per_m2": 2.73, "asymmetry": 0.46}, "C3": {"Vzz_1e21_V_per_m2": 2.75, "asymmetry": 0.42}, "C4": {"Vzz_1e21_V_per_m2": -3.17, "asymmetry": 0.52}, "C5": {"Vzz_1e21_V_per_m2": -3.19, "asymmetry": 0.5}, "C6": {"Vzz_1e21_V_per_m2": -1.88, "asymmetry": 0.75}, "C7": {"Vzz_1e21_V_per_m2": 2.22, "asymmetry": 0.64}, "C8": {"Vzz_1e21_V_per_m2": -1.17, "asymmetry": 0.71}, "C9": {"Vzz_1e21_V_per_m2": -1.02, "asymmetry": 0.73}, "C10": {"Vzz_1e21_V_per_m2": 2.79, "asymmetry": 0.23}, "C11": {"Vzz_1e21_V_per_m2": 3.05, "asymmetry": 0.1}, "C12": {"Vzz_1e21_V_per_m2": 3.06, "asymmetry": 0.08}, "C13": {"Vzz_1e21_V_per_m2": 2.73, "asymmetry": 0.19}, "C14": {"Vzz_1e21_V_per_m2": 2.71, "asymmetry": 0.21}, "C15": {"Vzz_1e21_V_per_m2": -3.52, "asymmetry": 0.02}, "C16": {"Vzz_1e21_V_per_m2": 2.5, "asymmetry": 0.71}, "C17": {"Vzz_1e21_V_per_m2": -1.02, "asymmetry": 0.7}, "C18": {"Vzz_1e21_V_per_m2": 3.59, "asymmetry": 0.8}, "C19": {"Vzz_1e21_V_per_m2": -3.96, "asymmetry": 0.03}, "H1": {"Vzz_1e21_V_per_m2": 2.78, "asymmetry": 0.08, "isotope": "2H", "quadrupole_coupling_size_MHz": 0.192, "highest_NQR_line_MHz": 0.148}, "H2": {"Vzz_1e21_V_per_m2": 3.01, "asymmetry": 0.06, "isotope": "2H", "quadrupole_coupling_size_MHz": 0.208, "highest_NQR_line_MHz": 0.159}, "H3": {"Vzz_1e21_V_per_m2": 2.91, "asymmetry": 0.06, "isotope": "2H", "quadrupole_coupling_size_MHz": 0.201, "highest_NQR_line_MHz": 0.154}, "H4": {"Vzz_1e21_V_per_m2": 2.87, "asymmetry": 0.06, "isotope": "2H", "quadrupole_coupling_size_MHz": 0.198, "highest_NQR_line_MHz": 0.152}, "H5": {"Vzz_1e21_V_per_m2": 2.84, "asymmetry": 0.06, "isotope": "2H", "quadrupole_coupling_size_MHz": 0.196, "highest_NQR_line_MHz": 0.15}, "H6": {"Vzz_1e21_V_per_m2": 2.91, "asymmetry": 0.07, "isotope": "2H", "quadrupole_coupling_size_MHz": 0.201, "highest_NQR_line_MHz": 0.154}, "H7": {"Vzz_1e21_V_per_m2": 2.86, "asymmetry": 0.07, "isotope": "2H", "quadrupole_coupling_size_MHz": 0.198, "highest_NQR_line_MHz": 0.152}, "H8": {"Vzz_1e21_V_per_m2": 2.64, "asymmetry": 0.01, "isotope": "2H", "quadrupole_coupling_size_MHz": 0.183, "highest_NQR_line_MHz": 0.137}, "H9": {"Vzz_1e21_V_per_m2": 2.73, "asymmetry": 0.04, "isotope": "2H", "quadrupole_coupling_size_MHz": 0.189, "highest_NQR_line_MHz": 0.144}, "H10": {"Vzz_1e21_V_per_m2": 3.1, "asymmetry": 0.23, "isotope": "2H", "quadrupole_coupling_size_MHz": 0.214, "highest_NQR_line_MHz": 0.173}, "H11": {"Vzz_1e21_V_per_m2": 2.7, "asymmetry": 0.08, "isotope": "2H", "quadrupole_coupling_size_MHz": 0.186, "highest_NQR_line_MHz": 0.144}, "O": {"Vzz_1e21_V_per_m2": -15.0, "asymmetry": 0.1, "isotope": "17O", "quadrupole_coupling_size_MHz": 9.32, "highest_NQR_line_MHz": 2.79}, "N1": {"Vzz_1e21_V_per_m2": -8.31, "asymmetry": 0.3, "isotope": "14N", "quadrupole_coupling_size_MHz": 4.11, "highest_NQR_line_MHz": 3.39}, "N2": {"Vzz_1e21_V_per_m2": -8.21, "asymmetry": 0.99, "isotope": "14N", "quadrupole_coupling_size_MHz": 4.06, "highest_NQR_line_MHz": 4.04}, "N3": {"Vzz_1e21_V_per_m2": -7.68, "asymmetry": 0.26, "isotope": "14N", "quadrupole_coupling_size_MHz": 3.79, "highest_NQR_line_MHz": 3.09}, "N4": {"Vzz_1e21_V_per_m2": -7.67, "asymmetry": 0.41, "isotope": "14N", "quadrupole_coupling_size_MHz": 3.79, "highest_NQR_line_MHz": 3.23}, "Cl1": {"Vzz_1e21_V_per_m2": 36.8, "asymmetry": 0.15, "Vzz_axis": "towards a neighbouring C", "isotope": "35Cl", "quadrupole_coupling_size_MHz": 72.8, "highest_NQR_line_MHz": 36.5}, "Cl2": {"Vzz_1e21_V_per_m2": 36.7, "asymmetry": 0.16, "Vzz_axis": "towards a neighbouring C", "isotope": "35Cl", "quadrupole_coupling_size_MHz": 72.4, "highest_NQR_line_MHz": 36.4}, "F1": {"Vzz_1e21_V_per_m2": 27.4, "asymmetry": 0.05}, "F2": {"Vzz_1e21_V_per_m2": 27.4, "asymmetry": 0.05}, "F3": {"Vzz_1e21_V_per_m2": 27.5, "asymmetry": 0.05}}}, "structure": {"cell": {"a": 15.064, "b": 8.359, "c": 14.31, "beta": 90.98}, "sites": [["C", "4a", 0, -0.0107, 0], ["C", "4a", 0.0068, 0.1362, 0.0451], ["C", "4a", 0.0374, 0.0382, 0.4137], ["C", "4a", 0.051, 0.2591, 0.0004], ["C", "4a", 0.0812, 0.086, 0.8702], ["C", "4a", 0.0865, 0.4795, 0.8146], ["C", "4a", 0.0884, 0.2356, 0.9125], ["C", "4a", 0.1501, 0.4116, 0.2875], ["C", "4a", 0.2295, 0.4736, 0.3265], ["C", "4a", 0.2477, 0.1334, 0.4869], ["C", "4a", 0.2628, 0.2667, 0.5432], ["C", "4a", 0.2651, 0.019, 0.0215], ["C", "4a", 0.2954, 0.2474, 0.6339], ["C", "4a", 0.2972, 0.0379, 0.1126], ["C", "4a", 0.3141, 0.4011, 0.3203], ["C", "4a", 0.3124, 0.0949, 0.6694], ["C", "4a", 0.3473, 0.0733, 0.7679], ["C", "4a", 0.4462, 0.1012, 0.7728], ["C", "4a", 0.4492, 0.3559, 0.0448], ["H", "4a", 0.0302, 0.1514, 0.378], ["H", "4a", 0.1405, 0.3055, 0.2463], ["H", "4a", 0.2221, 0.1484, 0.4162], ["H", "4a", 0.2492, 0.3859, 0.5169], ["H", "4a", 0.2546, 0.1237, 0.978], ["H", "4a", 0.3074, 0.3509, 0.6779], ["H", "4a", 0.3106, 0.1567, 0.1399], ["H", "4a", 0.3178, 0.1627, 0.8139], ["H", "4a", 0.3306, 0.0452, 0.2941], ["H", "4a", 0.4644, 0.1341, 0.3133], ["H", "4a", 0.4778, 0.3429, 0.6128], ["O", "4a", 0.4799, 0.2296, 0.7538], ["N", "4a", 0.1296, 0.3645, 0.866], ["N", "4a", 0.2177, 0.3903, 0.8743], ["N", "4a", 0.3799, 0.3314, 0.3134], ["N", "4a", 0.496, 0.0283, 0.3011], ["Cl", "4a", 0.0584, 0.4452, 0.0514], ["Cl", "4a", 0.1259, 0.0563, 0.7621], ["F", "4a", -0.0024, 0.2207, 0.6112], ["F", "4a", 0.3756, 0.4101, 0.0865], ["F", "4a", 0.4234, 0.2454, 0.9818]], "relaxed_in": "r²SCAN+rVV10", "starting_structure": "a measured one from the Crystallography Open Database"}, "ground_state": {"method": "r²SCAN+rVV10", "program": "dft", "energy_above_hull_meV_per_atom": 327, "magnetic_order": "none"}, "notes_on_the_results": {"notes": ["By Löwdin's projections, Cl1's p orbital along the axis of Vzz holds 1.25 electrons, and the two across it 1.93 each on average; Cl2's p orbital along the axis of Vzz holds 1.24 electrons, and the two across it 1.93 each on average. These counts move charge from anions to cations, so they compare only between sites with like neighbours, and to about 0.03 electron. In our tests such counts followed large changes of a gradient, but not always those of about 10%.", "Where the asymmetry is near 1, Vzz's sign and axis say little.", "The remaining notes are on the crystal's structure and ground state.", "Its volume ends 8% smaller than in the measured structure from which it began. The calculation leaves out thermal and zero-point expansion."]}, "run_times": {"this_property": ["r²SCAN+rVV10 single point with electric field gradients (80 atoms, 50 k-points): 56 s on 16 vCPUs (Intel Xeon).", "r²SCAN+rVV10 single point (80 atoms, 50 k-points): 1.7 min on 16 vCPUs (Intel Xeon).", "Together these used 42 vCPU-minutes."]}}